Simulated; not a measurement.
{"formula": "NaLiTcO4", "space_group": "Cmcm", "property": "band gap", "method": {"name": "HSE06, without phonons or spin–orbit coupling", "program": "dft", "known_error": "In our one test on a magnet of a 4d or 5d metal HSE06's gap was about 2 eV wider than the measured one, and in 44 magnetic insulators of 3d metals it missed by 0.7 eV on average."}, "notes": ["HSE06's band edges were sought on its k-mesh, at points where the ground state's bands lie at or near their edges, and where its own levels pointed to a narrower gap. So a place that symmetry doesn't fix is usually taken from those bands, and is only rough.", "An atomic sphere holds only a third to three quarters of a 4d or 5d ion's spin.", "Coordinates of k are in the reciprocal axes of the conventional cell.", "The remaining notes are on the crystal's structure and ground state.", "r²SCAN can choose the wrong magnetic order, or give one to a crystal that really has none."], "caution": "Some of these results are doubtful; see the notes after them.", "values": {"band_gap_eV": 2.02, "gap_type": "indirect, but nearly direct", "valence_top_at": "zone-boundary point k = (0.5, 0.5, 0.5)", "conduction_bottom_at": "zone-boundary point k = (0, 1, 0)", "least_direct_gap_eV": 2.04, "least_direct_gap_at": "near k = (0.61, 0, 0.5)", "sizes_of_the_largest_moments_within_atomic_spheres_μB": {"Tc": 0.43, "O": 0.1}}, "structure": {"cell": {"a": 6.134, "b": 9.239, "c": 6.519}, "sites": [["Na", "4a", 0, 0, 0], ["Li", "4c", 0, 0.3534, 0.25], ["Tc", "4c", 0, 0.6453, 0.25], ["O", "8f", 0, 0.2598, 0.5182], ["O", "8g", 0.2184, 0.5164, 0.25]], "relaxed_in": "r²SCAN", "starting_structure": "a calculated one from the Alexandria database"}, "ground_state": {"method": "r²SCAN", "program": "dft", "energy_above_hull_meV_per_atom": 52, "band_gap_eV": 0.57, "magnetic_order": "antiferromagnetic"}, "notes_on_the_results": {"notes": ["HSE06 can hold up moments and open a false gap in a compound of a 4d or 5d metal that is really a metal, as many ruthenates and molybdates are."]}, "run_times": {"this_property": ["HSE06 single point with band energies (14 atoms, 48 k-points, bands at 6 k-points, spin-polarised): 49 s on 16 vCPUs (Intel Xeon)."]}}